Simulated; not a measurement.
{"formula": "SrCu2S2", "space_group": "I4/mmm", "property": "effective masses", "method": {"name": "r²SCAN without spin–orbit coupling or phonons, as the bare bands' conductivity masses, averaged over each edge's carriers at 300 K", "program": "The DFT code and BoltzTraP2 26.3.1", "known_error": "In our tests against HSE06 with spin–orbit coupling, r²SCAN's mean masses were 8% off for the electrons of 12 semiconductors and 13% off for the holes of nine, which were mostly too light."}, "notes": ["A carrier's mass is the harmonic mean over directions.", "The distance to the next band is the least at one k-point, among the states within 0.1 eV of the edge.", "Coordinates of k are in the reciprocal axes of the conventional cell.", "The remaining notes are on the crystal's structure and ground state.", "r²SCAN puts Cu's and Ag's filled d levels too high, so such a compound's gap is typically 0.6 to 1.1 eV too narrow, and can close."], "caution": "The crystal's structure or ground state is in some doubt; see the notes after the results.", "structure": {"cell": {"a": 3.772, "c": 12.515}, "sites": [["Sr", "2a", 0, 0, 0], ["Cu", "4d", 0, 0.5, 0.25], ["S", "4e", 0, 0, 0.3671]], "relaxed_in": "r²SCAN", "starting_structure": "a calculated one from the Open Quantum Materials Database"}, "values": {"electron_mass_mₑ": 0.4, "electron_masses_by_direction_mₑ": {"in the ab plane": 0.28, "along c": 2.7}, "electron_density_of_states_mass_mₑ": 0.55, "effective_density_of_conduction_states_at_300_K_per_cm3": 1e+19, "conduction_bottom_at": "Γ", "distance_to_the_next_conduction_band_eV": 0.23, "hole_mass_mₑ": 2.3, "hole_masses_by_direction_mₑ": {"in the ab plane": 3.2, "along c": 1.5}, "hole_density_of_states_mass_mₑ": 5.6, "effective_density_of_valence_states_at_300_K_per_cm3": 3.3e+20, "valence_top_at": "near k = (0.11, 0.11, 1)", "distance_to_the_next_valence_band_eV": 0.0}, "ground_state": {"method": "r²SCAN", "program": "dft", "energy_above_hull_meV_per_atom": 59, "magnetic_order": "none"}, "notes_on_the_results": {"notes": ["The remaining notes are on the crystal's structure and ground state.", "Another structure of this formula, one built by analogy in space group Pnma, lies 47 meV per atom below the crystal."]}, "run_times": {"this_property": ["r²SCAN single point with band energies, 6 runs (5 atoms, 100 k-points): from 6 s (bands at 122 k-points) to 17 s (bands at 320 k-points) on 4 vCPUs, summing to 73 s.", "BoltzTraP2, band interpolation and Boltzmann transport (5 atoms, 5 bands, 625 irreducible k-points): 37 s on 4 vCPUs (AMD EPYC).", "Together these used 7.3 vCPU-minutes."]}}